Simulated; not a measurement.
{"formula": "K2LiCuCl6", "space_group": "P2_1/c", "property": "band gap", "method": {"name": "HSE06, without phonons or spin–orbit coupling, but for the values that name the coupling", "program": "dft", "known_error": "In our one test on a compound with trivalent Cu, Ag or Au, the mixed-valent AgO, HSE06's gap was a few tenths of an eV narrower than the measured one, though it often overstates other metals' gaps between d levels."}, "notes": ["If this gap lies between the filled and the empty d levels of Cu, HSE06 may overstate it, since in pyrite it sets such levels over 1 eV farther apart than GW does (Zhang and Jiang, 2021, Front. Chem. 9, 747972).", "Coordinates of k are in the reciprocal axes of the conventional cell."], "values": {"band_gap_eV": 1.48, "gap_type": "indirect, but nearly direct", "valence_top_at": "Γ", "conduction_bottom_at": "zone-boundary point k = (0.5, 0, 0)", "least_direct_gap_eV": 1.5, "least_direct_gap_at": "Γ", "band_gap_with_spin_orbit_eV": 1.48}, "structure": {"cell": {"a": 7.349, "b": 6.726, "c": 11.483, "beta": 124.32}, "sites": [["K", "4e", 0.2332, 0.0296, 0.7362], ["Li", "2a", 0, 0, 0], ["Cu", "2d", 0.5, 0, 0.5], ["Cl", "4e", 0.1645, 0.25, 0.9629], ["Cl", "4e", 0.2983, 0.7593, 0.9787], ["Cl", "4e", 0.3452, 0.0007, 0.2713]], "relaxed_in": "r²SCAN+rVV10", "starting_structure": "a calculated one from the Alexandria database"}, "ground_state": {"method": "r²SCAN+rVV10", "program": "dft", "energy_above_hull_meV_per_atom": 47, "band_gap_eV": 0.59, "magnetic_order": "none"}, "notes_on_the_results": {"notes": ["Spin–orbit coupling doesn't change the gap in r²SCAN on this structure, and so is taken not to change HSE06's.", "In hindsight, the test on AgO probably shows no error of HSE06's."]}, "run_times": {"this_property": ["HSE06 single point with band energies (20 atoms, 32 k-points, bands at 1 k-point): 18 s on 32 vCPUs (AMD EPYC).", "r²SCAN single point (20 atoms, 24 k-points): 8 s on 4 vCPUs (AMD EPYC).", "r²SCAN single point (20 atoms, 80 k-points): 5 s on 16 vCPUs (AMD EPYC).", "r²SCAN single point with band energies, 2 runs (20 atoms, 60 k-points): 7 s (bands at 13 k-points) and 13 s (bands at 105 k-points) on 16 vCPUs (AMD EPYC).", "r²SCAN+SOC single point with band energies (20 atoms, 36 k-points, with a search for the band edges over many further k-points): 17 s on 16 vCPUs (AMD EPYC).", "Together these used 21 vCPU-minutes.", "Of these, the runs added for a study of the band edges with spin–orbit coupling (methods run: r²SCAN, r²SCAN+SOC) used 12 vCPU-minutes.", "A calculation may also rest on runs that weren't added for it."]}}